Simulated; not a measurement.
{"film": "fluorosilicate glass (SiOF) with 7% F", "gas": "HF", "bond": "Si–F", "reaction": "Si–F + HF → Si–F + HF, an exchange, whose energy is zero unless the film ends in another form", "method": "Plane-wave PAW DFT in VASP 6.6.1, at Γ, in fixed periodic cells with one molecule and no spin. The learned potential PET-MAD, with D3(BJ), proposed paths from each bond's roomiest sides, chose the bonds that DFT repeats, and chose the optimiser's steps. r²SCAN+rVV10 converged every minimum and saddle on its own forces at 400 eV, and relaxed down both sides of each saddle. Vibrations, and the energies that an outcome or a doubt quotes, are also at those settings. The other energies are single points at those structures, at 600 eV and with harder PAW datasets for most non-metals, in r²SCAN+rVV10, r²SCAN, rev-vdW-DF2 and PBE0-D3(BJ), of which the last three may prefer other structures. The top and the products were also tried as a triplet and with opposed spins, in r²SCAN+rVV10.", "cells": "The film is modelled by 5 periodic cells, with no surface, which were chosen from 12 for a low energy and a wide gap. Each was built from chosen groups, with no dangling bond, by Wooten, Winer and Weaire's bond switching on our own rough springs, at a chosen 2.1 g/cm³, so its chemistry is assumed, and a deposited film has more defects. The learned potential PET-MAD-S 1.6 then relaxed each, with or without a brief anneal, and kept whichever of 50 or more local disturbances lowered it, and r²SCAN+rVV10 relaxed it to zero stress. This record uses 5 of them, with their atoms relaxed again in VASP.", "atoms_in_a_cell": {"Si": 36, "F": 8, "O": 68}, "check_against_measurements": "These reactions missed our check against the literature, which is thin, and covers only H₂O and H₂ at Si–O, Ge–O, Si–Si and Si–N. With zero-point energies, r²SCAN+rVV10's lowest energies of reaction were 0.5 to 1.6 eV under four measured enthalpies, in silica, a sodium silicate and amorphous silicon, with one sign right. That mean error of 1.1 eV, or 530% of their size, misses both our first mark of 35% and the looser 0.3 eV that replaced it. Looking afterwards, we found each measured value between our lowest and typical ones, so these quickly made cells' most strained bonds are probably weaker than those that such measurements see. Only two of three measured orders were right, as H₂ came out harder to free from silicon than from its nitride. Two barriers met their mark of 25% on average, which says little: H₂'s release from silicon was 36% too high, and SiO₂'s typical barrier for H₂O matched a value that a model only extrapolates from the growth of cracks.", "known_errors": "In 14 such reactions of small molecules, all four functionals put the top too low against CCSD(T), by 0.16 to 0.23 eV on average (12 to 18%). So their agreement doesn't bound the error, and a rate may be 10³ to 10⁴ times too high at 25 °C, though tunnelling would raise the true one. Their energies of reaction were 0.03 to 0.05 eV off (4 to 8%). At 26 bonds in films, none of them a sulphide or selenide, our second DFT code agreed in r²SCAN+rVV10 to about 0.01 eV (1 to 2%). So did a 2×2×2 mesh, but for In₂O₃ and silicon's Si–Si, where it was 0.05 to 0.08 eV higher (3 to 13%). The search can miss the molecule's lowest pose near a bond, which leaves a barrier too low. The rest is by the learned potential. In a cell twice as wide, tops moved by 0.05 eV on average (3%) and products by 0.08 eV (13%), mostly down. The choice of random bonds leaves a typical value unsure by about 0.2 eV (11% of a top, and 27% of an energy of reaction), and a lowest value depends on these cells' few most strained bonds. In eight cases of silicon's compounds with no metal, a search with twice the effort moved no lowest or median top or energy of reaction by over 0.07 eV (7% of their mean size).", "definitions": "The molecule H–Y splits across one of the film's bonds M–X, to give M–Y and X–H. Here M is Si, X is F, and Y is the molecule's F. Energies over the free gas include the strain of making room in a cell of fixed volume, which a surface would spare, and which can outweigh the bonds' own energies in a dense film or for a large molecule. The molecule reacts alone, inside the film. A second molecule, a surface, a charge or a radical can lower the barrier greatly. Other reactions, as where H goes to an atom that isn't bonded to M, weren't searched, and may be easier or end lower. These products too may lie lower once they have moved further apart. The top is the path's highest saddle, and the barrier counts from the lowest minimum found before it, which is usually the intact molecule near the bond or bound to M. Its way through the film to that minimum isn't included, and may be the slower step. The potential also proposed other forms of the molecule and of the products near the path's two ends, and the ways between those and the path weren't followed. The energy of reaction is that of the products' lowest form found, with the molecule that leaves taken to the gas. Where the film relaxed lower once the gas was taken away, energies count from that. Rates are for one bond, by harmonic transition-state theory, with no tunnelling or back reaction. Only the molecule, M, X and X's own H vibrate, none more softly than 60 cm⁻¹. A prefactor goes with the barrier as given, and so holds the zero-point term. The rate at 1 bar is the rate once there times the chance that a molecule is there, in equilibrium with an ideal gas, and free energies have each gas at 1 bar. The film needn't last at these temperatures.", "search": "The cells have 40 such bonds. The potential searched 40 at random. At the random ones it found a saddle at 40. Those counts aren't DFT's.", "summary_eV": {"the lowest top over the free gas": {"r²SCAN+rVV10": 0.95, "r²SCAN": 1.11, "rev-vdW-DF2": 0.95, "PBE0-D3(BJ)": 1.17}, "the barrier at the bond with the lowest top": {"r²SCAN+rVV10": 1.43, "r²SCAN": 1.44, "rev-vdW-DF2": 1.28, "PBE0-D3(BJ)": 1.5}, "the lowest energy of reaction": {"r²SCAN+rVV10": 0.0, "r²SCAN": 0.0, "rev-vdW-DF2": 0.0, "PBE0-D3(BJ)": 0.0, "note": "This is an exchange, so its energy is only that of the film's ending in another form."}, "a typical top over the free gas": {"r²SCAN+rVV10": 1.11, "r²SCAN": 1.27, "rev-vdW-DF2": 1.14, "PBE0-D3(BJ)": 1.3, "note": "It's over 3 bonds."}, "a typical barrier": {"r²SCAN+rVV10": 1.57, "r²SCAN": 1.59, "rev-vdW-DF2": 1.5, "PBE0-D3(BJ)": 1.64, "note": "It's over 3 bonds."}, "a typical energy of reaction": {"r²SCAN+rVV10": 0.0, "r²SCAN": 0.0, "rev-vdW-DF2": 0.0, "PBE0-D3(BJ)": 0.0, "note": "It's over 3 bonds. This is an exchange, so its energy is only that of the film's ending in another form."}}, "methods_agree_on": {"the order of the bonds' tops": true, "the order of their energies of reaction": true}, "bonds": [{"cell": 1, "atoms_M_and_X": [8, 37], "chosen_for": "a low top", "outcome": "The path has one saddle.", "over_the_free_gas_and_the_bare_film_eV": {"before the top": {"r²SCAN+rVV10": -0.48, "r²SCAN": -0.33, "rev-vdW-DF2": -0.33, "PBE0-D3(BJ)": -0.33}, "top": {"r²SCAN+rVV10": 0.95, "r²SCAN": 1.11, "rev-vdW-DF2": 0.95, "PBE0-D3(BJ)": 1.17}, "products": {"r²SCAN+rVV10": 0.0, "r²SCAN": 0.0, "rev-vdW-DF2": 0.0, "PBE0-D3(BJ)": 0.0}}, "barrier_eV": {"r²SCAN+rVV10": 1.43, "r²SCAN": 1.44, "rev-vdW-DF2": 1.28, "PBE0-D3(BJ)": 1.5}, "r²SCAN+rVV10": {"zero-point_energies_to_add_eV": {"before the top": 0.07, "top": 0.0, "products": 0.0}, "top's_imaginary_wavenumber_with_the_rest_of_the_film_held_per_cm": 488, "bare_film": {"M's_neighbours_Å": "F 1.58, O 1.60, O 1.61, O 1.61", "X's_neighbours_Å": "Si 1.58", "distances_Å": {"M–X": 1.58}, "Bader_charges": {"M": 3.28, "X": -0.84}, "gap_at_Γ_eV": {"r²SCAN+rVV10": 6.45, "PBE0-D3(BJ)": 8.47}}, "before the top": {"distances_Å": {"M–X": 1.58, "M–Y": 2.93, "Y–H": 0.94, "X–H": 2.81}, "Bader_charges": {"M": 3.28, "X": -0.85, "Y": -0.8, "H": 0.78}, "Y's_neighbours_Å": "H 0.94", "gap_at_Γ_eV": {"r²SCAN+rVV10": 6.45, "PBE0-D3(BJ)": 8.47}}, "top": {"distances_Å": {"M–X": 1.83, "M–Y": 1.88, "Y–H": 1.17, "X–H": 1.16}, "Bader_charges": {"M": 3.27, "X": -0.79, "Y": -0.8, "H": 0.73}, "gap_at_Γ_eV": {"r²SCAN+rVV10": 6.41, "PBE0-D3(BJ)": 8.44}}, "products": {"distances_Å": {"M–Y": 1.58}, "Bader_charges": {"M": 3.28, "Y": -0.84}, "Y's_neighbours_Å": "Si 1.58", "gap_at_Γ_eV": {"r²SCAN+rVV10": 6.45, "PBE0-D3(BJ)": 8.47}}, "atoms_about_M_at_the_top_Å": "Si(M) 0.00 0.00 0.00; O -0.33 1.42 0.69; O 0.20 -1.19 1.07; O -1.33 -0.59 -0.75; F(X) 1.82 0.20 -0.05; F(Y) 0.55 0.68 -1.66; H(H) 1.57 0.61 -1.11; Si -2.28 -0.11 -1.97; O 3.02 -0.36 -2.74; O 0.83 -0.65 -4.23; F 2.17 2.73 -2.98", "rates": {"25 °C": {"log10_prefactor_per_s": 13.4, "log10_rate_once_there_per_s": -10.7, "log10_rate_at_1_bar_per_s": -10.9, "its_range_over_the_methods": [-14.0, -10.2], "free_energy_of_reaction_eV": 0.0}, "400 °C": {"log10_prefactor_per_s": 12.6, "log10_rate_once_there_per_s": 1.9, "log10_rate_at_1_bar_per_s": -1.6, "its_range_over_the_methods": [-3.3, -1.6], "free_energy_of_reaction_eV": 0.0}, "900 °C": {"log10_prefactor_per_s": 12.3, "log10_rate_once_there_per_s": 6.2, "log10_rate_at_1_bar_per_s": 1.5, "its_range_over_the_methods": [0.5, 1.5], "free_energy_of_reaction_eV": 0.0}}}}, {"cell": 1, "atoms_M_and_X": [12, 44], "chosen_for": "a low top", "outcome": "The path has one saddle. The barrier counts from another minimum of the molecule's, which lies 0.05 eV under the path's start.", "over_the_free_gas_and_the_bare_film_eV": {"before the top": {"r²SCAN+rVV10": -0.47, "r²SCAN": -0.33, "rev-vdW-DF2": -0.38, "PBE0-D3(BJ)": -0.35}, "top": {"r²SCAN+rVV10": 1.03, "r²SCAN": 1.18, "rev-vdW-DF2": 1.03, "PBE0-D3(BJ)": 1.23}, "products": {"r²SCAN+rVV10": 0.0, "r²SCAN": 0.0, "rev-vdW-DF2": 0.0, "PBE0-D3(BJ)": 0.0}}, "barrier_eV": {"r²SCAN+rVV10": 1.5, "r²SCAN": 1.51, "rev-vdW-DF2": 1.41, "PBE0-D3(BJ)": 1.58}, "r²SCAN+rVV10": {"zero-point_energies_to_add_eV": {"before the top": 0.06, "top": 0.0, "products": 0.0}, "top's_imaginary_wavenumber_with_the_rest_of_the_film_held_per_cm": 459, "bare_film": {"M's_neighbours_Å": "F 1.58, O 1.60, O 1.61, O 1.61", "X's_neighbours_Å": "Si 1.58", "distances_Å": {"M–X": 1.58}, "Bader_charges": {"M": 3.28, "X": -0.85}, "gap_at_Γ_eV": {"r²SCAN+rVV10": 6.45, "PBE0-D3(BJ)": 8.47}}, "before the top": {"distances_Å": {"M–X": 1.58, "M–Y": 4.09, "Y–H": 0.94, "X–H": 3.58}, "Bader_charges": {"M": 3.28, "X": -0.85, "Y": -0.78, "H": 0.76}, "Y's_neighbours_Å": "H 0.94", "gap_at_Γ_eV": {"r²SCAN+rVV10": 6.41, "PBE0-D3(BJ)": 8.43}}, "top": {"distances_Å": {"M–X": 1.89, "M–Y": 1.83, "Y–H": 1.22, "X–H": 1.11}, "Bader_charges": {"M": 3.27, "X": -0.8, "Y": -0.8, "H": 0.73}, "gap_at_Γ_eV": {"r²SCAN+rVV10": 6.42, "PBE0-D3(BJ)": 8.45}}, "products": {"distances_Å": {"M–Y": 1.58}, "Bader_charges": {"M": 3.28, "Y": -0.85}, "Y's_neighbours_Å": "Si 1.58", "gap_at_Γ_eV": {"r²SCAN+rVV10": 6.45, "PBE0-D3(BJ)": 8.47}}, "atoms_about_M_at_the_top_Å": "Si(M) 0.00 0.00 0.00; O 1.20 -0.74 0.78; O 0.51 0.72 -1.36; O -0.43 1.31 0.86; F(Y) -0.45 -1.45 -1.03; F(X) -1.61 -0.79 0.61; H(H) -1.37 -1.48 -0.23; Si 0.75 2.25 -1.80; Si 1.58 -2.26 1.18; O 0.22 -2.96 1.65; O -3.05 -2.12 -2.06; O -2.48 -4.07 -0.52", "rates": {"25 °C": {"log10_prefactor_per_s": 13.0, "log10_rate_once_there_per_s": -12.5, "log10_rate_at_1_bar_per_s": -12.5, "its_range_over_the_methods": [-14.8, -11.6], "free_energy_of_reaction_eV": 0.0}, "400 °C": {"log10_prefactor_per_s": 12.2, "log10_rate_once_there_per_s": 0.9, "log10_rate_at_1_bar_per_s": -2.1, "its_range_over_the_methods": [-3.5, -2.0], "free_energy_of_reaction_eV": 0.0}, "900 °C": {"log10_prefactor_per_s": 11.9, "log10_rate_once_there_per_s": 5.4, "log10_rate_at_1_bar_per_s": 1.3, "its_range_over_the_methods": [0.5, 1.3], "free_energy_of_reaction_eV": 0.0}}}}, {"cell": 1, "atoms_M_and_X": [20, 41], "chosen_for": "low products", "outcome": "The path has one saddle.", "over_the_free_gas_and_the_bare_film_eV": {"before the top": {"r²SCAN+rVV10": -0.48, "r²SCAN": -0.33, "rev-vdW-DF2": -0.33, "PBE0-D3(BJ)": -0.32}, "top": {"r²SCAN+rVV10": 1.14, "r²SCAN": 1.31, "rev-vdW-DF2": 1.16, "PBE0-D3(BJ)": 1.36}, "products": {"r²SCAN+rVV10": 0.0, "r²SCAN": 0.0, "rev-vdW-DF2": 0.0, "PBE0-D3(BJ)": 0.0}}, "barrier_eV": {"r²SCAN+rVV10": 1.62, "r²SCAN": 1.64, "rev-vdW-DF2": 1.49, "PBE0-D3(BJ)": 1.69}, "r²SCAN+rVV10": {"zero-point_energies_to_add_eV": {"before the top": 0.07, "top": 0.0, "products": 0.0}, "top's_imaginary_wavenumber_with_the_rest_of_the_film_held_per_cm": 414, "bare_film": {"M's_neighbours_Å": "F 1.59, O 1.60, O 1.61, O 1.61", "X's_neighbours_Å": "Si 1.59", "distances_Å": {"M–X": 1.59}, "Bader_charges": {"M": 3.27, "X": -0.85}, "gap_at_Γ_eV": {"r²SCAN+rVV10": 6.45, "PBE0-D3(BJ)": 8.47}}, "before the top": {"distances_Å": {"M–X": 1.62, "M–Y": 4.2, "Y–H": 0.94, "X–H": 1.66}, "Bader_charges": {"M": 3.27, "X": -0.86, "Y": -0.8, "H": 0.78}, "Y's_neighbours_Å": "H 0.94", "gap_at_Γ_eV": {"r²SCAN+rVV10": 6.45, "PBE0-D3(BJ)": 8.47}}, "top": {"distances_Å": {"M–X": 1.91, "M–Y": 1.89, "Y–H": 1.17, "X–H": 1.14}, "Bader_charges": {"M": 3.26, "X": -0.8, "Y": -0.81, "H": 0.73}, "gap_at_Γ_eV": {"r²SCAN+rVV10": 6.4, "PBE0-D3(BJ)": 8.43}}, "products": {"distances_Å": {"M–Y": 1.59}, "Bader_charges": {"M": 3.27, "Y": -0.85}, "Y's_neighbours_Å": "Si 1.59", "gap_at_Γ_eV": {"r²SCAN+rVV10": 6.45, "PBE0-D3(BJ)": 8.47}}, "atoms_about_M_at_the_top_Å": "Si(M) 0.00 0.00 0.00; O 0.83 -1.38 -0.09; O -0.40 0.63 -1.44; O 0.98 1.18 0.57; F(Y) -1.70 -0.82 0.05; F(X) -0.71 -0.11 1.77; H(H) -1.55 -0.63 1.19; Si 0.56 2.70 0.90; Si 1.06 -2.62 0.94; O -2.62 -0.31 -2.55; O -4.40 0.04 -0.60; O -2.56 -3.64 -0.38; F -2.19 -2.73 2.82", "rates": {"25 °C": {"log10_prefactor_per_s": 13.2, "log10_rate_once_there_per_s": -14.2, "log10_rate_at_1_bar_per_s": -14.3, "its_range_over_the_methods": [-17.3, -13.9], "free_energy_of_reaction_eV": 0.0}, "400 °C": {"log10_prefactor_per_s": 12.5, "log10_rate_once_there_per_s": 0.4, "log10_rate_at_1_bar_per_s": -3.0, "its_range_over_the_methods": [-4.7, -3.0], "free_energy_of_reaction_eV": 0.0}, "900 °C": {"log10_prefactor_per_s": 12.2, "log10_rate_once_there_per_s": 5.3, "log10_rate_at_1_bar_per_s": 0.7, "its_range_over_the_methods": [-0.3, 0.7], "free_energy_of_reaction_eV": 0.0}}}}, {"cell": 1, "atoms_M_and_X": [26, 43], "chosen_for": "being typical", "outcome": "The path has one saddle. The barrier counts from another minimum of the molecule's, which lies 0.13 eV under the path's start.", "over_the_free_gas_and_the_bare_film_eV": {"before the top": {"r²SCAN+rVV10": -0.5, "r²SCAN": -0.37, "rev-vdW-DF2": -0.44, "PBE0-D3(BJ)": -0.41}, "top": {"r²SCAN+rVV10": 1.12, "r²SCAN": 1.27, "rev-vdW-DF2": 1.12, "PBE0-D3(BJ)": 1.31}, "products": {"r²SCAN+rVV10": 0.0, "r²SCAN": 0.0, "rev-vdW-DF2": 0.0, "PBE0-D3(BJ)": 0.0}}, "barrier_eV": {"r²SCAN+rVV10": 1.62, "r²SCAN": 1.64, "rev-vdW-DF2": 1.56, "PBE0-D3(BJ)": 1.72}, "r²SCAN+rVV10": {"zero-point_energies_to_add_eV": {"before the top": 0.06, "top": 0.0, "products": 0.0}, "top's_imaginary_wavenumber_with_the_rest_of_the_film_held_per_cm": 432, "bare_film": {"M's_neighbours_Å": "F 1.59, O 1.60, O 1.61, O 1.61", "X's_neighbours_Å": "Si 1.59", "distances_Å": {"M–X": 1.59}, "Bader_charges": {"M": 3.28, "X": -0.85}, "gap_at_Γ_eV": {"r²SCAN+rVV10": 6.45, "PBE0-D3(BJ)": 8.47}}, "before the top": {"distances_Å": {"M–X": 1.59, "M–Y": 4.32, "Y–H": 0.94, "X–H": 4.42}, "Bader_charges": {"M": 3.28, "X": -0.85, "Y": -0.81, "H": 0.8}, "Y's_neighbours_Å": "H 0.94", "gap_at_Γ_eV": {"r²SCAN+rVV10": 6.42, "PBE0-D3(BJ)": 8.45}}, "top": {"distances_Å": {"M–X": 1.86, "M–Y": 1.89, "Y–H": 1.17, "X–H": 1.14}, "Bader_charges": {"M": 3.26, "X": -0.79, "Y": -0.8, "H": 0.73}, "gap_at_Γ_eV": {"r²SCAN+rVV10": 6.4, "PBE0-D3(BJ)": 8.42}}, "products": {"distances_Å": {"M–Y": 1.59}, "Bader_charges": {"M": 3.28, "Y": -0.85}, "Y's_neighbours_Å": "Si 1.59", "gap_at_Γ_eV": {"r²SCAN+rVV10": 6.45, "PBE0-D3(BJ)": 8.47}}, "atoms_about_M_at_the_top_Å": "Si(M) 0.00 0.00 0.00; O 0.96 -1.27 0.09; O 0.86 1.37 -0.17; O -0.81 -0.06 -1.41; F(X) -0.13 0.44 1.81; F(Y) -1.53 -0.78 0.80; H(H) -1.05 -0.24 1.72; Si -2.06 -0.84 -2.10; O 0.32 -2.66 2.24; O -4.15 0.16 0.97", "rates": {"25 °C": {"log10_prefactor_per_s": 12.7, "log10_rate_once_there_per_s": -14.7, "log10_rate_at_1_bar_per_s": -14.8, "its_range_over_the_methods": [-16.7, -13.8], "free_energy_of_reaction_eV": 0.0}, "400 °C": {"log10_prefactor_per_s": 11.9, "log10_rate_once_there_per_s": -0.2, "log10_rate_at_1_bar_per_s": -2.8, "its_range_over_the_methods": [-4.2, -2.8], "free_energy_of_reaction_eV": 0.0}, "900 °C": {"log10_prefactor_per_s": 11.6, "log10_rate_once_there_per_s": 4.6, "log10_rate_at_1_bar_per_s": 0.8, "its_range_over_the_methods": [0.0, 0.8], "free_energy_of_reaction_eV": 0.0}}}}, {"cell": 4, "atoms_M_and_X": [28, 43], "chosen_for": "being typical", "outcome": "The path has one saddle. The barrier counts from another minimum of the molecule's, which lies 0.16 eV under the path's start.", "over_the_free_gas_and_the_bare_film_eV": {"before the top": {"r²SCAN+rVV10": -0.43, "r²SCAN": -0.29, "rev-vdW-DF2": -0.35, "PBE0-D3(BJ)": -0.32}, "top": {"r²SCAN+rVV10": 1.1, "r²SCAN": 1.26, "rev-vdW-DF2": 1.15, "PBE0-D3(BJ)": 1.29}, "products": {"r²SCAN+rVV10": 0.0, "r²SCAN": 0.0, "rev-vdW-DF2": 0.0, "PBE0-D3(BJ)": 0.0}}, "barrier_eV": {"r²SCAN+rVV10": 1.53, "r²SCAN": 1.55, "rev-vdW-DF2": 1.5, "PBE0-D3(BJ)": 1.61}, "r²SCAN+rVV10": {"zero-point_energies_to_add_eV": {"before the top": 0.05, "top": 0.0, "products": 0.0}, "top's_imaginary_wavenumber_with_the_rest_of_the_film_held_per_cm": 415, "bare_film": {"M's_neighbours_Å": "F 1.58, O 1.60, O 1.61, O 1.61", "X's_neighbours_Å": "Si 1.58", "distances_Å": {"M–X": 1.58}, "Bader_charges": {"M": 3.28, "X": -0.85}, "gap_at_Γ_eV": {"r²SCAN+rVV10": 6.45, "PBE0-D3(BJ)": 8.46}}, "before the top": {"distances_Å": {"M–X": 1.59, "M–Y": 3.77, "Y–H": 0.94, "X–H": 2.43}, "Bader_charges": {"M": 3.28, "X": -0.85, "Y": -0.78, "H": 0.76}, "Y's_neighbours_Å": "H 0.94", "gap_at_Γ_eV": {"r²SCAN+rVV10": 6.45, "PBE0-D3(BJ)": 8.47}}, "top": {"distances_Å": {"M–X": 1.78, "M–Y": 1.91, "Y–H": 1.08, "X–H": 1.29}, "Bader_charges": {"M": 3.28, "X": -0.81, "Y": -0.8, "H": 0.74}, "gap_at_Γ_eV": {"r²SCAN+rVV10": 6.3, "PBE0-D3(BJ)": 8.33}}, "products": {"distances_Å": {"M–Y": 1.58}, "Bader_charges": {"M": 3.28, "Y": -0.85}, "Y's_neighbours_Å": "Si 1.58", "gap_at_Γ_eV": {"r²SCAN+rVV10": 6.45, "PBE0-D3(BJ)": 8.46}}, "atoms_about_M_at_the_top_Å": "Si(M) 0.00 0.00 0.00; O -1.15 0.06 1.12; O 0.60 1.28 -0.79; O 1.28 -0.44 0.94; F(X) -1.24 -0.16 -1.26; F(Y) 0.28 -1.62 -0.98; H(H) -0.61 -1.26 -1.47; O -2.32 -2.61 -1.50; O -2.35 -1.30 -3.69", "rates": {"25 °C": {"log10_prefactor_per_s": 12.9, "log10_rate_once_there_per_s": -13.0, "log10_rate_at_1_bar_per_s": -13.2, "its_range_over_the_methods": [-15.8, -13.2], "free_energy_of_reaction_eV": 0.0}, "400 °C": {"log10_prefactor_per_s": 12.1, "log10_rate_once_there_per_s": 0.7, "log10_rate_at_1_bar_per_s": -2.5, "its_range_over_the_methods": [-3.9, -2.5], "free_energy_of_reaction_eV": 0.0}, "900 °C": {"log10_prefactor_per_s": 11.8, "log10_rate_once_there_per_s": 5.3, "log10_rate_at_1_bar_per_s": 1.1, "its_range_over_the_methods": [0.3, 1.1], "free_energy_of_reaction_eV": 0.0}}}}, {"cell": 4, "atoms_M_and_X": [29, 42], "chosen_for": "being typical", "outcome": "The path has one saddle.", "over_the_free_gas_and_the_bare_film_eV": {"before the top": {"r²SCAN+rVV10": -0.44, "r²SCAN": -0.28, "rev-vdW-DF2": -0.29, "PBE0-D3(BJ)": -0.27}, "top": {"r²SCAN+rVV10": 1.12, "r²SCAN": 1.29, "rev-vdW-DF2": 1.16, "PBE0-D3(BJ)": 1.32}, "products": {"r²SCAN+rVV10": 0.0, "r²SCAN": 0.0, "rev-vdW-DF2": 0.0, "PBE0-D3(BJ)": 0.0}}, "barrier_eV": {"r²SCAN+rVV10": 1.56, "r²SCAN": 1.57, "rev-vdW-DF2": 1.45, "PBE0-D3(BJ)": 1.58}, "r²SCAN+rVV10": {"zero-point_energies_to_add_eV": {"before the top": 0.07, "top": 0.0, "products": 0.0}, "top's_imaginary_wavenumber_with_the_rest_of_the_film_held_per_cm": 451, "bare_film": {"M's_neighbours_Å": "F 1.58, O 1.60, O 1.60, O 1.61", "X's_neighbours_Å": "Si 1.58", "distances_Å": {"M–X": 1.58}, "Bader_charges": {"M": 3.28, "X": -0.85}, "gap_at_Γ_eV": {"r²SCAN+rVV10": 6.45, "PBE0-D3(BJ)": 8.46}}, "before the top": {"distances_Å": {"M–X": 1.61, "M–Y": 3.33, "Y–H": 0.94, "X–H": 1.76}, "Bader_charges": {"M": 3.28, "X": -0.85, "Y": -0.79, "H": 0.76}, "Y's_neighbours_Å": "H 0.94", "gap_at_Γ_eV": {"r²SCAN+rVV10": 6.44, "PBE0-D3(BJ)": 8.45}}, "top": {"distances_Å": {"M–X": 1.89, "M–Y": 1.82, "Y–H": 1.27, "X–H": 1.09}, "Bader_charges": {"M": 3.27, "X": -0.8, "Y": -0.81, "H": 0.74}, "gap_at_Γ_eV": {"r²SCAN+rVV10": 6.37, "PBE0-D3(BJ)": 8.41}}, "products": {"distances_Å": {"M–Y": 1.58}, "Bader_charges": {"M": 3.28, "Y": -0.85}, "Y's_neighbours_Å": "Si 1.58", "gap_at_Γ_eV": {"r²SCAN+rVV10": 6.45, "PBE0-D3(BJ)": 8.46}}, "atoms_about_M_at_the_top_Å": "Si(M) 0.00 0.00 0.00; O 0.83 -1.21 -0.67; O 0.84 1.36 0.22; O -1.05 0.51 -1.14; F(Y) 0.39 -0.50 1.70; F(X) -1.53 -0.74 0.84; H(H) -0.83 -0.86 1.67; Si 0.52 2.86 0.72; O 0.02 -3.28 0.76; O -3.44 -2.27 -0.60; O -2.26 -1.00 3.41; O 0.49 1.23 4.06; Si -3.68 -0.44 2.84; O -4.25 -1.52 1.79", "rates": {"25 °C": {"log10_prefactor_per_s": 13.5, "log10_rate_once_there_per_s": -12.9, "log10_rate_at_1_bar_per_s": -13.3, "its_range_over_the_methods": [-16.4, -13.3], "free_energy_of_reaction_eV": 0.0}, "400 °C": {"log10_prefactor_per_s": 12.7, "log10_rate_once_there_per_s": 1.1, "log10_rate_at_1_bar_per_s": -2.8, "its_range_over_the_methods": [-4.3, -2.8], "free_energy_of_reaction_eV": 0.0}, "900 °C": {"log10_prefactor_per_s": 12.5, "log10_rate_once_there_per_s": 5.8, "log10_rate_at_1_bar_per_s": 0.8, "its_range_over_the_methods": [0.0, 0.8], "free_energy_of_reaction_eV": 0.0}}}}], "run_times": ["r²SCAN+rVV10 relaxation of the film alone, in VASP, 5 runs (112 atoms): 262 to 528 s each on 16 vCPUs (AMD EPYC).", "a search for the reaction's paths with the learned potential PET-MAD and D3(BJ), 5 runs (114 atoms): 965 to 4,678 s each on 8 vCPUs (AMD EPYC, Intel Xeon).", "r²SCAN+rVV10 search for the saddle and its two sides, in VASP, with the learned potential PET-MAD choosing the steps, 6 runs (114 atoms): 2,043 to 3,202 s each on 16 vCPUs (AMD EPYC, Intel Xeon).", "r²SCAN+rVV10 relaxation of the products, in VASP, with the learned potential PET-MAD choosing the steps, 12 runs (112 atoms): 158 to 485 s each on 16 vCPUs (AMD EPYC, Intel Xeon).", "single points in r²SCAN+rVV10, then rev-vdW-DF2, then r²SCAN, then PBE0-D3(BJ), in VASP, 21 runs (2 to 114 atoms): 238 to 2,287 s each on 16 vCPUs (AMD EPYC, Intel Xeon).", "r²SCAN+rVV10 vibrations of the reacting atoms, by finite differences, in VASP, 24 runs (112 to 114 atoms): 583 to 2,441 s each on 16 vCPUs (AMD EPYC, Intel Xeon).", "r²SCAN+rVV10 single points with no spin, opposed spins and as a triplet, in VASP, 12 runs (112 to 114 atoms): 472 to 899 s each on 16 vCPUs (AMD EPYC, Intel Xeon).", "r²SCAN+rVV10 relaxation of the film once the gas is taken out, in VASP, with the learned potential PET-MAD choosing the steps, 6 runs (112 atoms): 220 to 317 s each on 16 vCPUs (AMD EPYC, Intel Xeon).", "r²SCAN+rVV10 relaxation and vibrations of the free gas, in VASP (2 atoms): 341 s on 16 vCPUs (Intel Xeon)."]}